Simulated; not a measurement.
{"step": "SiH3CH3* → CH3* + SiH3*", "face": "ZrSi₂(021)", "about": "Part of a network of reactions for the thermal atomic layer deposition of ZrSi2 on itself. The slab was cut from the crystal at rev-vdW-DF2's lattice (a = 3.698, b = 14.789, c = 3.674 Å), and is 8.9 Å thick, with its lowest 56% of atoms held and Si outermost. In rev-vdW-DF2 it had the lowest surface energy, by only 2.8%, of 36 endings of 9 low-index faces that aren't polar, each in its smallest cell, at chemical potentials midway between those of the film's equilibria with its two neighbouring solids. In rev-vdW-DF2's tests of this slab with Cl, CO and an adatom, a finer k-mesh than the energies' moved an energy of adsorption by up to 0.02 eV (1.3%), a wider cell (where the site was the same) by 0.03 eV (2.3%), and more held layers by 0.10 eV (7.1%), where the percentages are of those energies' mean size. By rev-vdW-DF2's static energies this ending would take up more Si even at the film's Si-poor limit, so a lone fragment here binds to a face that would probably be partly covered.", "method": "Plane-wave PAW DFT in our DFT code. rev-vdW-DF2 made the structures and vibrations, from starts that learned potentials proposed, and r²SCAN+rVV10, optB88-vdW and RPBE are single points on those structures. optB88-vdW is close kin to rev-vdW-DF2, so their agreement shows little, and RPBE has no dispersion, so it binds large fragments too weakly. A star marks what is adsorbed. Each fragment is alone in its cell on a clean face, where a film that grows is crowded and rough. Energies are electronic, with no zero-point energy unless they say so. The slab is Zr18Si36, with its lowest 30 atoms held, in a cell of 0.92 nm² by 27.5 Å, with a dipole correction. Its k-mesh is 2×2 shifted for structures and 3×3 for energies, which are extrapolated from a Gaussian smearing of 0.2 eV. Each energy had a search for lower electronic states. rev-vdW-DF2's also tested for a magnet, and the other methods have spin only where it found one. Wavenumbers are with the slab held still, so by the reduced mass the stretch of a bond to one of its atoms is too low, by up to about half where that atom is much the lighter. Reactants and products are each at their lowest found, and apart, from runs that aren't among those timed here. For a metal complex that any cycle doses, a whole silane, H2, O2, O3 and N2O, that is only among the forms in which it lands from the gas. Free molecules and solids were relaxed in rev-vdW-DF2 too, in cells and meshes of their own, and each method has one cutoff for them and the slab. Atoms count as bonded within 1.22 times the sum of their covalent radii plus 0.1 Å, and hollows of different stacking aren't told apart.", "search": "The learned potential PET-MAD began 18 scans and 40 guesses with the bonds half made, and refined the lowest, which it also tried at 24 other places. Another learned potential climbed from 32 copies of the lowest tops. DFT tried 2 of the lowest paths, and a lower one may exist. Moves between sites and conformers are taken to be faster than the step. One calculator jumped between all these structures, which is the likely cause of any warning on its trajectory's energy.", "known_errors": ["Against 15 barriers of small molecules on Ru, Rh, Ir and NiAl, derived from measurements (three are those of functionals that match molecular beams, one of them RPBE), the mean absolute error was 0.41 eV (46% of the mean size) in rev-vdW-DF2, 0.50 (55%) in r²SCAN+rVV10, 0.35 (39%) in optB88-vdW and 0.16 (18%) in RPBE. On average rev-vdW-DF2 put the 7 from the gas 0.56 eV (77%) too low, the 5 splittings on the surface 0.29 eV (31%) too low and the 3 recombinations 0.28 eV (22%) too high. In rev-vdW-DF2, 29 differences between them of over 0.2 eV (0.87 on average) were 58% off, and 86% had the right sign. So rev-vdW-DF2 missed our pass mark (0.2 eV and 25%, with differences under 50% off and 85% right in sign). RPBE met it. Trends between faces are barely tested. No measured case had a halogen, a precursor or a large ligand, or was on Mo or a silicide.", "A random 162 steps were searched again on PET-MAD alone, about three times as hard and from another seed. In rev-vdW-DF2 its top was over 0.1 eV lower (about 14% of a typical barrier) in 24, and that much higher in 11. Only 10 of the lower ones were converged saddles that lead to the products, and those were at most 0.5 eV lower.", "As a test of the program alone, VASP made r²SCAN+rVV10 single points on the same structures for 1099 steps of smaller fragments without spin. Its barriers differed from our DFT code's by a mean 0.004 eV (0.6% of their mean size), and by at most 0.03."], "outcome": "The top is a saddle that was converged on DFT's forces, with a negative curvature along its mode. DFT relaxations from its two sides gave the structures before and after it. Those could stop at 0.05 eV/Å, so either may be a shelf and no true minimum.", "top_above_the_reactants_eV": {"rev-vdW-DF2": 1.01, "r²SCAN+rVV10": 1.05, "optB88-vdW": 1.11, "RPBE": 1.09, "range": "0.10 eV, 9% of their mean size (0.10 eV without RPBE)"}, "top_above_the_free_molecule_eV": {"rev-vdW-DF2": 0.54, "r²SCAN+rVV10": 0.58, "optB88-vdW": 0.61, "RPBE": 1.22, "range": "0.68 eV, 92% of their mean size (0.07 eV without RPBE)", "signs": "agree"}, "reaction_energy_eV": {"rev-vdW-DF2": -1.28, "r²SCAN+rVV10": -1.48, "optB88-vdW": -1.18, "RPBE": -1.02, "range": "0.46 eV, 37% of their mean size (0.30 eV without RPBE)", "signs": "agree"}, "rates": {"about": "By transition-state theory, at kT/h over the highest in free energy of the top and the two sides, with no tunnelling, diffusion or count of equivalent paths. Where two fragments meet, a constant is per site, and is to be multiplied by both coverages. The adsorbate's atoms vibrate harmonically on a rigid slab, with imaginary modes and those under 50 cm⁻¹ raised to that, which understates the entropy of what is loosely bound.", "°C": [200, 300, 400], "forward": {"rev-vdW-DF2_zero_point_change_to_the_top_eV": -0.04, "rev-vdW-DF2_prefactor_over_the_top_at_300_°C_per_s": "2.2e+11", "log10_rate_constant_per_s": {"rev-vdW-DF2": [1.0, 2.8, 4.1], "r²SCAN+rVV10": [0.6, 2.5, 3.8], "optB88-vdW": [-0.1, 1.9, 3.3], "RPBE": [0.1, 2.1, 3.5], "range": [1.1, 0.9, 0.8], "range_without_RPBE": [1.1, 0.9, 0.8]}}, "backward": {"rev-vdW-DF2_zero_point_change_to_the_top_eV": -0.01, "rev-vdW-DF2_prefactor_over_the_top_at_300_°C_per_s": "4.3e+12", "log10_rate_constant_per_s": {"rev-vdW-DF2": [-11.6, -7.4, -4.4], "r²SCAN+rVV10": [-14.2, -9.5, -6.2], "optB88-vdW": [-11.7, -7.5, -4.5], "RPBE": [-9.8, -5.9, -3.1], "range": [4.4, 3.6, 3.1], "range_without_RPBE": [2.6, 2.1, 1.8]}}, "from_the_gas": {"about": "Of an ideal gas that is trapped at every collision, and then either leaves or takes this step, on 15 sites a nm².", "collisions_per_site_and_s_at_10_Pa": [12000.0, 11000.0, 10000.0], "log10_chance_per_collision": {"rev-vdW-DF2": [-10.0, -8.9, -8.1], "r²SCAN+rVV10": [-10.4, -9.3, -8.4], "optB88-vdW": [-10.8, -9.5, -8.6], "RPBE": [-17.2, -14.9, -13.2], "range": [7.2, 6.0, 5.1], "range_without_RPBE": [0.8, 0.6, 0.5]}}}, "in_rev-vdW-DF2": {"apart": {"SiH3CH3*": "H to 1 Zr", "CH3*": "C to 1 Si and 1 Zr; H to 1 Zr", "SiH3*": "Si to 1 Si and 1 Zr; H to 1 Zr"}, "along_the_path": {"before": {"eV_against_the_top_on_the_structures_mesh": -0.94, "parting_C1–Si5_Å": 1.87, "bonded": "H to 1 Zr"}, "top": {"eV_against_the_top_on_the_structures_mesh": 0.0, "parting_C1–Si5_Å": 2.24, "bonded": "C to 1 Si; Si to 1 Si and 1 Zr; H to 1 Zr"}, "after": {"eV_against_the_top_on_the_structures_mesh": -0.39, "parting_C1–Si5_Å": 3.2, "bonded": "C to 1 Si; Si to 1 Si and 1 Zr; H to 1 Zr"}}, "at_the_top": {"bonds_to_the_slab_Å": {"C1–Si(s)": [2.23], "Si5–Si(s)": [2.37], "Si5–Zr(s)": [2.85], "H6–Zr(s)": [1.99]}, "own_bonds_Å": {"C1–H2": 1.1, "C1–H3": 1.1, "C1–H4": 1.1, "C1–Si5": 2.24, "Si5–H6": 1.67, "Si5–H7": 1.49, "Si5–H8": 1.5}, "bader_charge_e": -0.45, "bader_charges_e": {"C1": -0.58, "H2": 0.04, "H3": 0.04, "H4": 0.04, "Si5": 1.9, "H6": -0.6, "H7": -0.65, "H8": -0.64}, "work_function_eV": {"clean": 4.95, "with_it": 4.45}, "d_band_centre_of_the_bonded_atoms_when_clean_eV": 1.29, "largest_move_of_a_slab_atom_Å": 0.22, "wavenumbers_cm-1": "179i 82 120 140 189 304 354 464 519 635 700 784 837 862 1125 1169 1369 1391 1431 2119 2143 2918 2997 3057", "structure_Å": "C1 0.00 0.00 2.40; H2 1.08 -0.06 2.57; H3 -0.49 0.43 3.30; H4 -0.43 -1.00 2.28; Si5 -0.68 1.98 1.61; H6 -1.05 3.33 0.69; H7 -2.02 1.87 2.24; H8 0.32 2.62 2.52; Si(s) -0.01 0.21 0.18; Zr(s) -0.49 2.75 -1.13"}}, "notes": ["SiH3CH3* is taken as it lands from the gas, with no full bond from its Si to the slab. A form with one may be much lower, and may be the one in which it lands on another face.", "In RPBE the reactant lies above the free molecule at this structure, so that method's rates here mean little."], "run_times": ["a search for a fragment's poses with the learned potential PET-MAD (62 atoms): 259 s on 16 vCPUs (Intel Xeon).", "a search for a step's saddles with the learned potential PET-MAD (62 atoms): 1,124 s on 16 vCPUs (AMD EPYC).", "rev-vdW-DF2 search for a saddle and its ends in our DFT code, with the learned potential PET-MAD choosing the steps, 2 runs (62 atoms): 389 to 462 s each on 16 vCPUs (AMD EPYC).", "rev-vdW-DF2 relaxation of a slab in our DFT code (54 atoms): 18 s on 16 vCPUs (AMD EPYC).", "rev-vdW-DF2 single point on a slab in our DFT code, with a search for lower electronic states, 3 runs (54 to 62 atoms): 10 to 330 s each on 16 vCPUs (AMD EPYC, Intel Xeon).", "r²SCAN+rVV10 single point on a slab in our DFT code, with a search for lower electronic states, 2 runs (54 to 62 atoms): 92 to 227 s each on 16 vCPUs (AMD EPYC, Intel Xeon).", "optB88-vdW single point on a slab in our DFT code, with a search for lower electronic states, 2 runs (54 to 62 atoms): 75 to 96 s each on 16 vCPUs (Intel Xeon).", "RPBE single point on a slab in our DFT code, with a search for lower electronic states, 2 runs (54 to 62 atoms): 26 to 42 s each on 16 vCPUs (AMD EPYC, Intel Xeon).", "searches for saddles and their ends with a learned potential, and not DFT (62 atoms): 21 s on one shared H100.", "rev-vdW-DF2 force constants of an adsorbate by finite differences in our DFT code, 2 runs (62 atoms): 153 to 879 s each on 16 vCPUs (AMD EPYC, Intel Xeon)."]}